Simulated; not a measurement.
{"formula": "C14H22N8O12", "space_group": "P-1", "property": "Bader charges", "method": {"name": "r²SCAN+rVV10, with Bader's analysis of the density", "program": "our DFT code", "known_error": "In our tests on over 100 crystals, our DFT code's and VASP's mean charges of an element differed by 0.01 e in the median, and by about 0.3 e at most, in perchlorates, where our DFT code's match a calculation with all the electrons."}, "notes": ["Sites are numbered by element in the order of the structure's list, and are given only where an element's atoms differ by 0.05 e or more.", "A Bader charge is not an oxidation state: in a salt it's usually smaller, and in an alloy it also counts how the atoms share the space.", "Our own script averages the atoms' charges, and gives any maximum of the density on a bond between two like atoms of a non-metal or metalloid to those atoms.", "The remaining notes are on the crystal's structure and ground state.", "In a crystal of molecules, the gap in r²SCAN+rVV10 was typically 35 to 45% narrower than by G₀W₀ in our tests."], "structure": {"cell": {"a": 6.233, "b": 8.185, "c": 10.638, "alpha": 88.08, "beta": 101.44, "gamma": 109.96}, "sites": [["C", "2i", 0.0111, 0.3501, 0.3233], ["C", "2i", 0.0537, 0.7237, 0.9123], ["C", "2i", 0.0872, 0.7755, 0.7895], ["C", "2i", 0.145, 0.8434, 0.0153], ["C", "2i", 0.2103, 0.9478, 0.7728], ["C", "2i", 0.2637, 0.0145, 0.9929], ["C", "2i", 0.3742, 0.4951, 0.4799], ["H", "2i", 0.0451, 0.4104, 0.0735], ["H", "2i", 0.0261, 0.4818, 0.2938], ["H", "2i", 0.0926, 0.6877, 0.6023], ["H", "2i", 0.1241, 0.8073, 0.112], ["H", "2i", 0.246, 0.9976, 0.6805], ["H", "2i", 0.2449, 0.2326, 0.4238], ["H", "2i", 0.2857, 0.466, 0.5612], ["H", "2i", 0.3465, 0.3636, 0.3097], ["H", "2i", 0.3389, 0.1169, 0.0672], ["H", "2i", 0.3853, 0.1899, 0.8565], ["H", "2i", 0.3607, 0.6157, 0.4383], ["O", "2i", 0.1149, 0.7832, 0.3954], ["O", "2i", 0.2551, 0.0417, 0.4875], ["O", "2i", 0.2843, 1.0079, 0.291], ["O", "2i", 0.2789, 0.4252, 0.9057], ["O", "2i", 0.4807, 0.6333, 0.8001], ["O", "2i", 0.4715, 0.6173, 0.1945], ["N", "2i", 0.2186, 0.9426, 0.3902], ["N", "2i", 0.2509, 0.3523, 0.3821], ["N", "2i", 0.2919, 0.0606, 0.8736], ["N", "2i", 0.427, 0.4804, 0.8385]], "relaxed_in": "r²SCAN+rVV10", "starting_structure": "a measured one from the Crystallography Open Database"}, "values": {"mean_charges_e": {"C": 0.23, "H": 0.24, "O": -0.58, "N": -0.19}, "charges_of_unlike_sites_e": {"C1": 0.28, "C2": 0.0, "C3": 0.05, "C4": 0.03, "C5": 0.49, "C6": 0.47, "C7": 0.3, "H1": 0.12, "H2": 0.1, "H3": 0.11, "H4": 0.15, "H5": 0.2, "H6": 0.52, "H7": 0.07, "H8": 0.51, "H9": 0.17, "H10": 0.55, "H11": 0.11, "O1": -0.58, "O2": -0.61, "O3": -0.56, "O4": -0.54, "O5": -0.58, "O6": -0.6, "N1": 0.88, "N2": -1.13, "N3": -1.38, "N4": 0.88}, "mean_basin_volumes_Å3": {"C": 9.1, "H": 4.6, "O": 16.4, "N": 8.7}}, "ground_state": {"method": "r²SCAN+rVV10", "program": "our DFT code", "energy_above_hull_meV_per_atom": 453, "magnetic_order": "none"}, "notes_on_the_results": {"notes": ["The remaining notes are on the crystal's structure and ground state.", "Its volume ends 7% smaller than in the measured structure from which it began. The calculation leaves out thermal and zero-point expansion."]}, "run_times": {"this_property": ["Our DFT code, r²SCAN+rVV10 single point with Bader charges (56 atoms, 90 k-points): 50 s on 16 vCPUs (Intel Xeon)."]}}